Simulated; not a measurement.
{"formula": "Cr2C", "space_group": "Pnma", "property": "magnetocrystalline anisotropy and orbital moments", "method": {"name": "r²SCAN with spin–orbit coupling, in the projected form, by second variation, summed by tetrahedra, without the spins' canting", "program": "dft", "known_error": "On 20 ferromagnetic metals in our tests, given their measured structures and orders, it had the measured easy direction for 16 and the anisotropy constant within a factor of two for 10, but another order can reverse its sign. r²SCAN has no unique form for spins that can tilt. On 60 random magnets with small cells, in the DFT code but with smearing, older PAW data and coarser k-meshes, the spin–orbit part in its multicollinear form, which we trust less, differed from the projected form's by a median of 21%, and had the other sign for 6."}, "notes": ["The anisotropy is for 0 K, and includes the dipolar energy. We haven't tested the orbital moments against measurements.", "The remaining notes are on the crystal's structure and ground state.", "r²SCAN puts the magnetic metals Cr, Fe and Co too low in energy beside many of their compounds, so one that has been made can seem unstable, most of all where that element is among its competing phases.", "r²SCAN can give a metal moments that are too large, or that the real one lacks, and can choose the wrong order."], "values": {"anisotropy_constant_MJ_per_m3": 0.13, "anisotropy_energy_meV_per_magnetic_atom": 0.011, "easy_axis": "c", "hard_axis": "b", "direction_is_clear_of_the_k_point_error": true, "orbital_moments_μB": {"spins along c": {"Cr1": -0.011}, "spins along a": {"Cr1": -0.006}}}, "structure": {"cell": {"a": 5.717, "b": 2.793, "c": 6.968}, "sites": [["Cr", "4c", 0.0077, 0.25, 0.1782], ["Cr", "4c", 0.3396, 0.25, 0.9541], ["C", "4c", 0.1992, 0.25, 0.6687]], "relaxed_in": "r²SCAN", "starting_structure": "a calculated one from the Alexandria database"}, "ground_state": {"method": "r²SCAN", "program": "dft", "energy_above_hull_meV_per_atom": 102, "magnetic_order": "antiferromagnetic"}, "notes_on_the_results": {"notes": ["In the calculated order, spins are opposed in all of the Cr2–Cr2 pairs at 2.39 Å and in none of the Cr1–Cr2 pairs at 2.46 Å. An element's sites are numbered as they come in the structure. The real crystal's pattern can be another.", "Spin–orbit coupling is added to the collinear state by second variation. In r²SCAN the spin moments within atomic spheres are Cr1 ±1.68, Cr2 ±0.87, C ±0.14 μB.", "The easiest direction is c. Spins along a cost 0.0114 meV per magnetic atom more, and along b, the hardest, 0.0308. The barrier between the first two is K = 0.131 MJ/m³, to within about 0.030 from the k-points and how they are summed.", "In meV per magnetic atom, the energy along a less that along c is made of +0.0250 from spin–orbit coupling in second variation with smearing, −0.0002 from removing the smearing and −0.0135 from the dipolar fields between the atoms (without a sample's shape). Half the change in each element's spin–orbit energy is Cr +0.0244, C +0.0001. That splits what two elements cause together equally between them, and would add up to the first part if second order were exact.", "Orbital moments are means over a site's atoms, projected on orthogonalised (Löwdin) atomic orbitals, in second variation, and positive where parallel to the atom's spin.", "The dipolar part is summed over the spin density of the run without spin–orbit coupling. It leaves out each atom's field on itself, taking an atom to be all the points that lie nearest to it. With touching spheres as the atoms, it would be −0.0126 meV per magnetic atom, in place of −0.0135.", "In its projected form, r²SCAN sees the spin density only along the direction that is being tested, so a tilt of the spins away from that direction has no exchange field. Symmetry lets the spins cant when they lie along some of these directions. The projected form leaves out the energy of that canting, which can exceed the whole anisotropy, and reverse its sign.", "The finest k-mesh has 11,232 points. The directions' energies are summed on it by tetrahedra, which have no smearing but converge more slowly with the k-mesh. The density, the spin and orbital moments and the elements' shares have a Gaussian smearing of 0.1 eV. The PAW data and the cutoff, of 528 eV, are the defaults of the DFT code.", "The remaining notes are on the crystal's structure and ground state.", "Another structure of this formula, one built by analogy with a form of V₂C, in space group Pbcn, lies 97 meV per atom below the crystal."]}, "run_times": {"this_property": ["r²SCAN single point (12 atoms, 416 k-points, spin-polarised): 34 s on 8 vCPUs (Intel Xeon).", "NumPy and SciPy, dipolar sum over the spin density: 4 s on 8 vCPUs (Intel Xeon).", "r²SCAN single point with force-theorem magnetic anisotropy, continued from the converged state, 2 runs (12 atoms, 416 k-points, spin-polarised): 5.2 min (3,328-point k-mesh for the non-self-consistent bands) and 12 min (11,232-point k-mesh for the non-self-consistent bands) on 8 vCPUs (Intel Xeon).", "Together these used 2.4 vCPU-hours."]}}